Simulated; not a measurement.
{"fragment": "SiH3", "formula": "SiH3", "covered_by": "Cl*, 6 in the cell, or 5.3 a nm²", "face": "Mo(110)", "about": "Part of a network of reactions for the thermal atomic layer deposition of Mo on itself. The slab was cut from the crystal at rev-vdW-DF2's lattice (a = 3.149 Å), and is 6.7 Å thick, with its lowest 50% of atoms held. In rev-vdW-DF2's tests of this slab with Cl, CO and an adatom, a finer k-mesh than the energies' moved an energy of adsorption by up to 0.03 eV (1.5%), a wider cell (where the site was the same) by 0.02 eV (0.8%), and more held layers by 0.02 eV (0.9%), where the percentages are of those energies' mean size. ", "method": "Plane-wave PAW DFT in our DFT code. rev-vdW-DF2 made the structures and vibrations, from starts that learned potentials proposed, and r²SCAN+rVV10, optB88-vdW and RPBE are single points on those structures. optB88-vdW is close kin to rev-vdW-DF2, so their agreement shows little. RPBE has no dispersion, so it binds large fragments too weakly, to the slab and to each other. A star marks what is adsorbed. Energies are electronic, with no zero-point energy unless they say so. PET-MAD ran with D3 dispersion. The slab is Mo64, with its lowest 32 atoms held, in a cell of 1.12 nm² by 22.5 Å, with a dipole correction. Its k-mesh is 2×2 shifted for structures and 3×3 for energies, which are extrapolated from a Gaussian smearing of 0.2 eV. Each energy had a search for lower electronic states. rev-vdW-DF2's also tested for a magnet, and the other methods have spin only where it found one. In a bond or a structure the slab's atoms are marked (s) and the layer's (l), and z is from the slab's highest atom under the layer alone. Atoms count as bonded within 1.22 times the sum of their covalent radii plus 0.1 Å, and hollows of different stacking aren't told apart. Wavenumbers are with the slab held still, so by the reduced mass the stretch of a bond to one of its atoms is too low, by up to about half where that atom is much the lighter. The layer is held still too, so the stretch of a heavy atom's bond to one of its light atoms can be several times too low. The layer's copies are spectators, and whatever the equation names is added to them. Every structure has that same count, which stay whole on the slab but are arranged anew, and its energy is taken against the layer alone, as its own search arranged it, which needn't be the lowest way. What is added can squeeze the spectators into the rest of a small cell, which can cost more than on a wide face at this coverage. Only a metal atom that is added, bare or in a complex, may bond to spectators, and not if one of its ligands is their like. Any other bond to one counts as another species, and so as another step. Whether such a layer would form, or last at a process's temperature, isn't tested here.", "the_layer_alone_in_rev-vdW-DF2": {"copies_by_their_bonds": {"Cl to 3 Mo": 6}}, "known_errors": ["Against 9 binding energies of H, O and small molecules on Ru, Rh and Ir, derived from measurements, the mean absolute error was 0.33 eV (29% of the mean size) in rev-vdW-DF2, 0.49 (43%) in r²SCAN+rVV10, 0.33 (29%) in optB88-vdW and 0.29 (25%) in RPBE. In rev-vdW-DF2, all of them were too strong. RPBE's error is mostly that of NH₃ and two alkanes, which it binds too weakly or not at all. In rev-vdW-DF2, 7 differences between them of over 0.2 eV (0.61 on average) were 25% off, and 100% had the right sign. So rev-vdW-DF2 missed our pass mark (0.2 eV and 25%, with differences under 50% off and 85% right in sign). Trends between faces are barely tested. No measured case had a halogen, a precursor or a large ligand, or was on Mo or a compound.", "That check is of clean faces. Among spectators only two values were checked, water's binding among O on Ru and CO's barrier to burning among O on Rh (with 0.44 of a layer, against the measured 0.5), and the mean absolute error was 0.18 eV (20% of the mean size) in rev-vdW-DF2, 0.33 (37%) in r²SCAN+rVV10, 0.18 (21%) in optB88-vdW and 0.27 (30%) in RPBE. These are too few for a pass.", "A lower arrangement may exist. A fragment that is no step's reactant has seldom had such a start.", "Of 161 random states and tops on covered faces, a search twice as long from another seed found one lower by over 0.1 eV for 29 (18%), by 1.12 eV at most, and only a higher one for 25. It found one for 1 of the 2 that had none.", "In 14 random cases with no spin in the narrower cells, VASP's r²SCAN+rVV10 gave the saddles' heights over their two ends within 0.008 eV of this program's on average (1.0% of their mean size), and 0.04 eV at worst."], "search": "The learned potential PET-MAD relaxed 56 starts, and then 64 changes to the lowest. Some were set aside, as it broke up (17 starts). Another learned potential relaxed the lowest again. DFT relaxed 5 of the proposed structures.", "reaction": "SiH4(g) → SiH3* + 0.5 H2(g)", "its_energy_eV": {"covered": {"rev-vdW-DF2": -1.59, "r²SCAN+rVV10": -1.85, "optB88-vdW": -1.38, "RPBE": -0.93, "range": "0.92 eV, 64% of their mean size (0.47 eV without RPBE)", "signs": "agree"}, "clean": {"rev-vdW-DF2": -2.11, "r²SCAN+rVV10": -2.36, "optB88-vdW": -1.95, "RPBE": -1.61}}, "rise_from_the_clean_face_eV": {"rev-vdW-DF2": 0.52, "r²SCAN+rVV10": 0.51, "optB88-vdW": 0.58, "RPBE": 0.68, "range": "0.17 eV, 30% of their mean size (0.07 eV without RPBE)", "signs": "agree"}, "in_rev-vdW-DF2": {"bonded": "Si to 4 Mo; H to 1 Mo (×2)", "bonded_on_the_clean_face": "Si to 3 Mo; H to 1 Mo (×2)", "bonds_to_the_slab_Å": {"Si1–Mo(s)": [2.46, 2.47, 2.76, 2.89], "H2–Mo(s)": [1.81], "H3–Mo(s)": [1.81]}, "own_bonds_Å": {"Si1–H2": 1.78, "Si1–H3": 1.82, "Si1–H4": 1.49}, "bader_charge_e": -0.55, "bader_charges_e": {"Si1": 0.96, "H2": -0.46, "H3": -0.43, "H4": -0.62}, "work_function_eV": {"the_layer_alone": 4.61, "with_it": 4.61}, "wavenumbers_cm-1": "111 215 275 359 369 470 585 787 915 1576 1585 2156", "to_the_nearest_spectators_Å": ["H2–Cl(l) 3.33", "H3–Cl(l) 3.35", "H2–Cl(l) 3.37"], "structure_Å": "Si1 0.00 0.00 1.77; H2 1.14 1.36 1.71; H3 -0.72 -1.67 1.67; H4 0.04 -0.05 3.26; Mo(s) -0.86 -1.34 -0.10; Mo(s) -1.70 1.23 -0.02; Mo(s) 1.84 -1.25 -0.07; Mo(s) 0.99 1.27 -0.10; Cl(l) 1.34 4.68 1.89; Cl(l) -3.81 -2.93 1.82; Cl(l) 4.18 2.80 1.87"}, "run_times": ["a search for a fragment's layers with the learned potential PET-MAD (80 atoms): 1,005 s on 16 vCPUs (AMD EPYC).", "anneals by molecular dynamics, and relaxations with a learned potential, and not DFT (70 atoms): 75 s on one shared H100.", "relaxations with a learned potential, and not DFT, 2 runs (70 to 74 atoms): 1 to 2 s each on one shared H100.", "rev-vdW-DF2 relaxation of a slab in our DFT code, 10 runs (70 to 74 atoms): 36 to 116 s each on 16 vCPUs (AMD EPYC).", "rev-vdW-DF2 single point on a slab in our DFT code, with a search for lower electronic states, 3 runs (70 to 74 atoms): 20 to 239 s each on 16 vCPUs (AMD EPYC).", "a search for a fragment's poses with the learned potential PET-MAD (68 atoms): 80 s on 16 vCPUs (AMD EPYC).", "a search for a fragment's poses among spectators with the learned potential PET-MAD (74 atoms): 237 s on 16 vCPUs (AMD EPYC).", "r²SCAN+rVV10 single point on a slab in our DFT code, with a search for lower electronic states, 2 runs (70 to 74 atoms): 107 to 124 s each on 16 vCPUs (AMD EPYC).", "optB88-vdW single point on a slab in our DFT code, with a search for lower electronic states, 2 runs (70 to 74 atoms): 40 to 66 s each on 16 vCPUs (AMD EPYC).", "RPBE single point on a slab in our DFT code, with a search for lower electronic states, 2 runs (70 to 74 atoms): 29 to 37 s each on 16 vCPUs (AMD EPYC).", "rev-vdW-DF2 force constants of an adsorbate by finite differences in our DFT code (74 atoms): 231 s on 16 vCPUs (AMD EPYC)."]}